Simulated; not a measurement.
{"material": "amorphous Al₆₀Ba₄₀ oxide", "nominal_atomic_percent": {"Al": 26.09, "Ba": 17.39, "O": 56.52}, "how_its_cells_were_made": "The learned potential PET-MAD-S 1.6 cooled 6 melts of about 100 atoms (starting temperature 3400 to 4100 K) at 75 to 91 K/ps, with its pressure corrected to DFT's, to 45% of their starting temperature, and then to 300 K in a few ps. VASP, in r²SCAN+rVV10 without spin, then relaxed each glass's atoms and volume at 0 K. Springs kept the hot anions from pairing. So fast a quench leaves more disorder than a real glass has, and the composition may really crystallise or unmix.", "cell": "Number 2 of 6. One cell's values scatter about the glass's.", "atoms_in_the_cell": {"Al": 26, "Ba": 18, "O": 57}, "structure": {"method": "A learned potential's quench, last relaxed in r²SCAN+rVV10 by our DFT code.", "cubic_cell_side_angstrom": 11.842, "positions_angstrom": {"Al": [[5.84, 9.31, 1.05], [3.38, 7.74, 0.4], [11.81, 10.82, 11.72], [2.15, 11.77, 9.94], [7.16, 9.26, 10.22], [4.36, 9.92, 10.29], [8.64, 3.47, 9.28], [9.85, 7.0, 5.24], [4.62, 3.19, 0.12], [2.21, 9.15, 4.3], [2.17, 4.99, 0.27], [9.83, 10.48, 10.32], [2.61, 4.96, 6.03], [1.55, 0.11, 2.51], [8.23, 9.03, 5.32], [0.98, 7.55, 6.43], [10.25, 8.35, 8.02], [6.58, 7.63, 7.54], [1.0, 7.06, 2.16], [7.19, 11.24, 3.4], [3.83, 11.22, 3.87], [4.97, 4.08, 5.61], [8.03, 4.82, 6.38], [8.39, 6.38, 9.0], [4.01, 0.25, 0.58], [5.22, 1.02, 5.36]], "Ba": [[7.29, 3.2, 3.06], [6.15, 5.86, 11.79], [10.46, 0.43, 3.7], [4.43, 9.92, 6.97], [10.31, 5.19, 11.81], [8.6, 0.63, 7.44], [0.4, 10.81, 7.49], [8.07, 1.11, 0.04], [9.34, 8.74, 1.79], [3.03, 3.33, 2.98], [3.69, 5.78, 9.07], [5.18, 7.32, 4.05], [0.75, 7.85, 10.35], [0.5, 2.35, 10.89], [11.29, 4.54, 3.5], [1.54, 1.66, 6.02], [5.14, 1.8, 9.0], [11.3, 4.69, 7.58]], "O": [[5.47, 3.96, 1.48], [3.52, 6.05, 11.8], [6.84, 9.9, 2.32], [10.92, 0.71, 6.11], [1.73, 8.0, 0.87], [8.09, 5.05, 10.06], [10.6, 0.11, 10.97], [8.06, 0.73, 2.69], [1.27, 4.02, 5.45], [4.91, 7.35, 7.61], [3.83, 3.96, 6.99], [3.61, 0.26, 5.43], [6.95, 8.49, 11.78], [8.71, 7.79, 4.13], [3.86, 5.23, 4.78], [3.39, 0.17, 2.26], [5.02, 3.93, 10.43], [1.01, 1.62, 3.21], [1.88, 9.0, 6.02], [3.53, 8.44, 10.62], [5.15, 1.49, 0.14], [4.99, 2.6, 4.68], [2.86, 3.36, 0.4], [10.68, 9.41, 11.49], [11.55, 6.84, 5.45], [1.77, 7.66, 3.6], [4.74, 8.02, 1.49], [8.34, 10.61, 4.63], [1.78, 10.8, 3.84], [10.02, 9.97, 8.66], [6.61, 4.59, 5.42], [8.15, 10.64, 10.58], [0.3, 11.29, 1.5], [8.69, 3.66, 7.5], [1.47, 5.32, 1.88], [10.05, 6.84, 8.95], [10.32, 3.45, 9.75], [9.41, 5.3, 5.41], [9.47, 8.34, 6.45], [0.97, 5.09, 10.84], [11.08, 6.91, 2.04], [3.97, 9.5, 4.21], [6.75, 8.71, 6.16], [5.8, 9.82, 9.34], [9.5, 3.68, 1.76], [1.92, 6.19, 7.06], [1.0, 10.5, 10.32], [3.55, 11.06, 9.23], [1.49, 1.09, 8.82], [4.82, 10.53, 0.13], [7.62, 6.17, 7.42], [7.7, 2.04, 9.55], [6.15, 0.84, 6.79], [5.62, 11.77, 4.0], [2.55, 0.53, 11.52], [7.54, 7.92, 9.11], [0.14, 8.24, 7.82]]}}, "density": {"method": "The volume that VASP's r²SCAN+rVV10 gave after the learned potential's quench.", "known_error": "It was 4% from the measured density (root mean square) in 45 oxide glasses and dense films.", "g_per_cm3": 4.09}, "thermal_conductivity": {"method": "Calculated by the harmonic theory of Allen and Feldman, in r²SCAN+rVV10 without spin, by our plane-wave PAW DFT code. That relaxed the cell's atoms again at its volume, to 0.003 eV/Å, and found its force constants by perturbation theory, at 500 eV and Γ. They were interpolated to 4×4×4 wavevectors, with the long-ranged forces of the Born charges. A mode's diffusivity sums its couplings to the others by the heat flux, and we gave that sum's delta function a Gaussian's standard deviation of 1.1 meV, which is four spacings of the lower half of the modes. The modes have Bose–Einstein statistics, and the structure is frozen at every temperature. Anharmonicity, the long free paths of sound waves, any electrons' heat and a film's interfaces are left out.", "known_error": "It usually reads low, and it failed its check on films. For about 55 bulk oxide glasses at room temperature, it gave a median 0.8 of the measured value, and 0.65 to 1.1 for eight in ten. About a quarter of those were measured as diffusivities, which we multiplied by our own heat capacities. For 19 oxide and nitride films the median was 0.8 too, but that range was 0.5 to 1.6, and it predicted the changes between one laboratory's films no better than assuming none. In–Zn and In–Ga–Zn oxides read 0.45 to 0.75, and no oxide of Hf or Zr could be checked. Other temperatures are nearly unchecked, and the cold values can be much lower still, as Si₃N₄'s was at 100 K.", "cautions": ["Some of these results are doubtful; see the notes after them."], "at_300_k_w_per_m_k": 0.643, "along_x_y_and_z_at_300_k_w_per_m_k": [0.685, 0.646, 0.597], "by_temperature_w_per_m_k": {"100 K": 0.35, "150 K": 0.467, "200 K": 0.547, "250 K": 0.603, "300 K": 0.643, "400 K": 0.693, "500 K": 0.722, "600 K": 0.74}, "notes_on_the_results": {"cautions": ["In this cell, some interpolated modes away from Γ are imaginary, and are left out."]}}, "dielectric_response": {"method": "Perturbation theory in r²SCAN+rVV10 by our DFT code, on a shifted 2×2×2 mesh, with the ions' part from the harmonic modes at Γ. One soft mode can dominate that part in a cell.", "known_error": "These weren't themselves checked against measurements. In 356 oxide cells both constants were a median 2% above those of a method in VASP, whose static constant erred by about 25% against measured oxides. That one was 1.6 to 1.8 times too high for five of nine films with much La or Zr, and only 0.4 to 0.6 of the four highest measured constants, those of Nb₂O₅, SrTa₂O₆, LaLuO₃ and a bismuth borate.", "electronic_dielectric_constant": 2.95, "static_dielectric_constant": 12.0, "mean_born_charges_e": {"Al": 2.48, "Ba": 2.59, "O": -1.95}}, "run_times": ["r²SCAN+rVV10 relaxation, perturbation theory with a field and Allen–Feldman sums in our DFT code (101 atoms): 517 s on 16 vCPUs (AMD EPYC)."]}